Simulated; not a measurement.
{"formula": "CdIn2S4", "space_group": "Fd-3m", "property": "the electronic and static permittivities, Born charges and optical vibrations at Γ", "method": {"name": "the dielectric response, starting from the crystal as relaxed in BLYP", "program": "our DFT code", "run_in": "BLYP", "as_run": ["Our DFT code calculated the response to a field and the vibrations at Γ by perturbation theory in BLYP, for the relaxed crystal. The k-mesh may be coarse for the vibrations. It wasn't refined further, since a small error in their forces would change the static permittivity by under 4%."], "by_quantity": ["birefringence: BLYP, of the electrons alone, at long wavelengths; in size", "refractive index: BLYP, of the electrons alone, at long wavelengths"], "in_general": "Perturbation theory gives the electronic permittivity and, except in most magnets, the Born charges. Where it can't take the ground state's functional, another stands in. Harmonic vibrations give the ions' part. Against measurements, r²SCAN's electronic permittivity was typically 5% off (HSE06's 2%), at worst 31% high or 66% low, and the top frequency 3%. Across 120 crystals, r²SCAN's static permittivity was typically 4% off below 20, and 21% above. Our DFT code gives the electrons' response and force constants. A repeat uses VASP. Our own scripts take slopes where runs give only forces or Berry phases, impose symmetry and sum rules, find the modes, and apply Gonze and Lee's formulas.", "caveats": ["In our tests r²SCAN's ε∞ was 7% above measurement in GaAs, but 29% in Cu₂O, whose band edge has d states.", "It is calculated as a normal spinel, with all the Cd on the tetrahedral sites. Real samples can be partly inverted."]}, "notes": ["Our DFT code calculated the response to a field and the vibrations at Γ by perturbation theory in BLYP, for the relaxed crystal. The k-mesh may be coarse for the vibrations. It wasn't refined further, since a small error in their forces would change the static permittivity by under 4%."], "caution": "Some of these results are doubtful; see the notes after them.", "values": {"electronic_permittivity": 7.85, "static_permittivity": 16.2, "refractive_index": 2.802, "birefringence": 0, "lowest_optical_vibration_at_Γ_in_cm⁻¹": 49, "highest_vibration_at_Γ_without_the_longitudinal_shift_in_cm⁻¹": 315, "highest_vibration_at_Γ_with_the_longitudinal_shift_in_cm⁻¹": 315}, "structure": {"origin_choice": 2, "cell": {"a": 11.23}, "sites": [["Cd", "8a", 0.125, 0.125, 0.125], ["In", "16d", 0.5, 0.5, 0.5], ["S", "32e", 0.2599, 0.2599, 0.2599]], "relaxed_in": "BLYP", "starting_structure": "a measured one from the Crystallography Open Database"}, "notes_on_the_results": {"notes": ["Electronic permittivity ε∞, with the ions held: 7.85. Well below the gap and above the vibrations, the mean gives a refractive index of 2.802. In BLYP, whose gaps are usually too narrow, the least direct gap is only 0.70 eV, so the index and the figures that follow from it may be too large. In our tests r²SCAN's ε∞ was 7% above measurement in GaAs, but 29% in Cu₂O, whose band edge has d states.", "Born charges in e, as means over directions: Cd +2.74, In +3.52 (principal values +3.06, +3.06 and +4.46), S −2.45 (principal values −3.00, −2.17 and −2.17).", "Static permittivity, with the ions free and the cell held: 16.2. Of the 8.32 that the ions add to the mean, 6.30 comes from the vibration at 185 cm⁻¹ (kinetic energy 68% S and 32% In), 1.12 from that at 153 cm⁻¹ (66% In and 27% Cd) and 0.79 from that at 256 cm⁻¹ (88% S). The lowest vibration that adds 0.1 or more is at 66 cm⁻¹ (47% Cd and 43% In), and adds 0.11. The polar vibrations' mean frequency, weighted by what each adds and taken over inverse squares, is 176 cm⁻¹.", "Optical vibrations at Γ, without the longitudinal shift, in cm⁻¹: 49 (×3), 66* (×3), 72 (×2), 85 (×3), 153* (×3), 153 (×3), 167 (×2), 173, 185* (×3), 197 (×3), 205 (×3), 245 (×2), 256* (×3), 264 (×3), 312, 315. Those marked * are infrared-active. The lowest one's kinetic energy is 90% In, and the highest one's 100% S. With the field that a long polar wave brings, the polar vibrations reach 288 cm⁻¹ at most, so the highest frequency is still the 315 of one that isn't polar."], "on_the_method": {"caveats": ["In BLYP, whose gaps are usually too narrow, the least direct gap is only 0.70 eV, so the index and the figures that follow from it may be too large."]}}, "run_times": {"this_calculation": ["Our DFT code, BLYP DFPT Γ-point phonons, permittivity and Born charges with their ground state (14 atoms, 5×5×5 k-mesh, 10×10×10 k-mesh for the field's response in a reduced basis): 89 s on 16 vCPUs (AMD EPYC)."]}}